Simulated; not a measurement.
{"material": "amorphous Si₂N₂O", "defect": "Ti in place of Si", "method": "These results are calculated by density functional theory, in the hybrid HSE06 unless a key names another functional. The film is modelled by 6 periodic cells, with no surface, which were chosen from 32 for a low energy, a wide gap and few dangling bonds. First the learned potential PET-MAD-S 1.6 quenched 1 from the melt at about 60 K/ps, with springs to keep hot anions from pairing; learned NEP potentials quenched 5 from the melt at about 4 K/ps and a chosen density, with springs against gas molecules, and the learned PET-MAD-S 1.6 annealed those. r²SCAN then aged each by keeping whichever of over 100 local disturbances lowered it, and r²SCAN+rVV10 relaxed it to zero stress. Plain r²SCAN then relaxed its atoms once more. Each site is a random Si atom of a cell. The film only relaxes about the defect, and isn't melted or annealed with it, so an impurity that was there during growth may be bonded otherwise. Our plane-wave PAW DFT code relaxed each charge at fixed volume and spin, first in r²SCAN (500 eV) from distorted starts and from the neighbouring charges' structures, and then in HSE06 (450 eV) from the best of those, at the k-point (¼, ¼, ¼), with Γ too for the band edges. Spin–orbit coupling and zero-point motion are left out. Charged cells have Kumagai and Oba's correction, and vertical levels that of Gake et al., both in our own code, with the film's dielectric constants from perturbation theory in r²SCAN, at Γ in one to three of its cells.", "known_error": "In our tests, mostly on vacancies, H and main-group guests in oxides and nitrides, a site's thermodynamic level in HSE06 moved by 0.05 eV in VASP at the same structures (root mean square), by 0.2 in a cell four times as large, and by 0.2 with 60% more starts, which moved a mean of six sites by 0.1. Most hardly moved, and a few by 1 eV or more. Those starts moved HSE06's vertical levels by 0.4 eV, and formation energies in both HSE06 and r²SCAN by 0.2, apart from two sites in Si₃N₄. Where we compared them, HSE06's gaps of such cells lay from about 1.5 eV under measured ones (SiO₂ and AlN) to about 1 over (Nb₂O₅), so whether a level near an edge is in a real film's gap isn't settled.", "check_against_measurements": "We found no measured level of an identified defect in an amorphous nitride. In HSE06, eleven vertical levels in amorphous oxides were 0.9 eV from measured absorption, photoemission and detrapping energies (root mean square), which misses our bar of 0.6, though an absorption also has the attraction that these leave out. The error in a change was 1.2 eV, against 2.1 for predicting none. HSE06's thermodynamic levels in two silicate glasses failed against redox potentials in melts: under 80% of pairs were in order, and changes were worse than predicting none. A melt compensates each charge and these cells don't, and the errors follow the defect's charge, by about 1 eV for each unit.", "definitions": "A level is the Fermi level at which two relaxed charges are equal in energy, whatever barrier lies between them. A vertical level keeps the atoms of its first charge, and has no attraction between electron and hole. Each method's edges are its own highest filled and lowest empty levels of the same cell with nothing added. They can be tail states, and they and the film's own traps can lie on the miscoordinated atoms that a fast quench leaves. U is the level at which a charge gains an electron less that at which it loses one. It is given only at sites where every carrier is on or beside the defect, and the spin on the Ti changes in both steps with no bond between anions made or broken, so its mean needn't be the difference of the mean levels. A carrier counts as spread if under about half of it lies in a sphere of 15 atoms' volume. So small a cell can't hold a shallow, hydrogen-like state. A state with no unpaired electron is spin-restricted. Each method has its own state of each charge, which is the lowest that it found, except that one with a spread carrier has to be 0.7 eV lower to count, and one with a carrier trapped elsewhere 0.5 eV. Charges that weren't tried can be lower, as the film itself can trap further carriers. A bond is any contact within 0.45 Å of the covalent radii's sum that no third atom bridges at over 80°. Formation energies have the Fermi level at the method's own valence edge, and exchange atoms with ω-Ti and Si. They leave out what the glass itself gained, where undoing the defect shows a gain. If the Ti held all the change, its formal valence would be the charge plus 4. An atom's spin or share is that in its Voronoi cell.", "charges_tried": ["+1", "0", "−1", "−2"], "site": "6 of 6", "place_angstrom": [9.8, 8.94, 7.67], "bonds_of_the_Si_that_was_there_in_r2scan": "N at 1.70, N at 1.74, N at 1.76, N at 1.87 Å", "the_host_cells_atoms_by_number_of_bonds_in_r2scan": {"N": {"3": 44}, "O": {"2": 20, "3": 2}, "Si": {"4": 42, "5": 2}}, "structure_before_relaxing_made_from_the_r2scan_host": {"lattice_angstrom": [[10.602, 0.083, -0.054], [0.084, 11.062, -0.032], [-0.054, -0.032, 10.816]], "positions_angstrom": {"N1": [1.18, 4.73, 6.43], "N2": [1.58, 5.72, 3.87], "N3": [7.95, 3.45, 2.6], "N4": [6.39, 2.63, 0.89], "N5": [0.71, 10.54, 4.69], "N6": [7.68, 6.04, 6.36], "N7": [5.09, 1.87, 3.32], "N8": [0.5, 0.35, 10.41], "N9": [1.75, 10.67, 7.6], "N10": [3.73, 3.99, 5.15], "N11": [10.57, 3.55, 3.62], "N12": [10.17, 7.51, 6.52], "N13": [0.47, 1.92, 6.33], "N14": [1.13, 6.64, 10.46], "N15": [5.77, 1.3, 9.47], "N16": [9.42, 2.08, 1.14], "N17": [5.32, 9.5, 9.59], "N18": [10.58, 5.58, 1.64], "N19": [3.13, 9.51, 5.32], "N20": [6.38, 7.42, 2.72], "N21": [7.07, 0.59, 7.64], "N22": [2.62, 10.17, 10.61], "N23": [6.09, 7.38, 8.45], "N24": [8.04, 8.15, 4.47], "N25": [5.72, 9.97, 3.44], "N26": [0.22, 8.9, 9.09], "N27": [7.38, 8.5, 0.16], "N28": [8.34, 10.9, 10.56], "N29": [8.08, 9.09, 7.98], "N30": [3.73, 8.57, 7.42], "N31": [8.54, 4.3, 10.58], "N32": [3.04, 10.73, 2.77], "N33": [9.77, 10.49, 6.89], "N34": [2.86, 6.34, 1.61], "N35": [1.71, 4.02, 0.22], "N36": [4.87, 0.29, 1.04], "N37": [4.46, 8.61, 1.33], "N38": [9.27, 6.07, 4.09], "N39": [8.59, 10.11, 2.65], "N40": [3.58, 7.42, 9.87], "N41": [3.68, 2.65, 10.72], "N42": [8.71, 1.93, 9.42], "N43": [9.44, 1.37, 3.97], "N44": [8.12, 6.32, 1.61], "O45": [0.46, 10.69, 2.09], "O46": [4.87, 2.58, 7.28], "O47": [5.35, 7.4, 5.78], "O48": [2.03, 2.79, 8.4], "O49": [5.41, 4.29, 3.02], "O50": [7.57, 10.56, 5.29], "O51": [3.0, 5.02, 9.05], "O52": [4.33, 0.14, 7.2], "O53": [5.16, 5.25, 7.16], "O54": [7.67, 3.92, 7.96], "O55": [6.46, 3.69, 5.6], "O56": [5.51, 6.3, 0.45], "O57": [1.63, 7.01, 8.02], "O58": [2.65, 6.65, 5.86], "O59": [9.03, 3.58, 5.77], "O60": [1.61, 8.43, 3.27], "O61": [1.81, 1.58, 1.53], "O62": [2.93, 3.52, 2.62], "O63": [3.9, 7.56, 3.81], "O64": [10.26, 3.92, 8.35], "O65": [10.0, 8.79, 0.72], "O66": [9.3, 6.73, 10.06], "Si67": [0.99, 6.46, 6.71], "Si68": [0.83, 3.27, 7.41], "Si69": [1.46, 5.56, 0.87], "Si70": [4.6, 0.22, 2.77], "Si71": [0.49, 0.11, 6.39], "Si72": [4.19, 3.35, 3.59], "Si73": [10.58, 5.25, 3.33], "Si74": [7.97, 6.9, 3.22], "Si75": [5.02, 3.87, 6.34], "Si76": [5.09, 8.48, 2.91], "Si77": [1.33, 10.3, 9.33], "Si78": [4.08, 7.1, 0.64], "Si79": [2.56, 2.9, 1.18], "Si80": [10.09, 2.6, 5.0], "Si81": [8.82, 3.58, 9.04], "Si82": [7.42, 0.81, 9.34], "Si83": [8.55, 9.61, 0.88], "Si84": [2.66, 3.58, 9.68], "Si85": [7.76, 4.31, 6.38], "Si86": [2.15, 9.88, 3.95], "Si87": [10.47, 7.86, 10.28], "Si88": [4.6, 8.18, 8.77], "Si89": [8.03, 3.11, 0.84], "Si90": [3.24, 10.12, 6.94], "Si91": [5.43, 1.14, 7.81], "Si92": [4.38, 9.95, 0.17], "Si93": [2.38, 5.04, 5.22], "Si94": [8.05, 10.49, 6.83], "Si95": [1.72, 11.09, 1.07], "Si96": [9.41, 2.57, 2.75], "Si97": [3.81, 7.97, 5.78], "Si98": [6.9, 8.67, 9.28], "Si99": [6.31, 2.99, 2.57], "Si100": [2.34, 6.48, 9.31], "Si101": [8.84, 7.02, 5.48], "Si102": [10.1, 10.91, 3.35], "Si103": [6.14, 6.57, 6.96], "Si104": [2.43, 7.05, 3.11], "Si105": [5.16, 1.74, 0.12], "Si106": [7.42, 9.69, 3.92], "Si107": [9.22, 5.72, 0.52], "Si108": [6.75, 7.16, 1.07], "Si109": [9.57, 1.02, 10.62], "Ti110": [9.8, 8.94, 7.67]}}, "gap_in_hse06_ev": 4.62, "gap_in_r2scan_ev": 3.67, "levels": [{"charges": "+1/0", "above_valence_edge_in_hse06_ev": 0.91, "below_conduction_edge_in_hse06_ev": 3.71, "above_valence_edge_in_r2scan_ev": 0.33, "notes_on_hse06": ["Here a carrier lies mainly on the film's atoms beyond the defect's first neighbours at charge +1, in a trap that the film has anyway or that the defect made."]}, {"charges": "0/−1", "above_valence_edge_in_hse06_ev": 2.99, "below_conduction_edge_in_hse06_ev": 1.63, "above_valence_edge_in_r2scan_ev": 2.56}, {"charges": "−1/−2", "above_valence_edge_in_hse06_ev": 4.1, "below_conduction_edge_in_hse06_ev": 0.52, "above_valence_edge_in_r2scan_ev": 3.46}], "vertical_levels": [{"from_charge": "0", "to_charge": "−1", "above_valence_edge_in_hse06_ev": 4.08, "below_conduction_edge_in_hse06_ev": 0.54}, {"from_charge": "−1", "to_charge": "0", "above_valence_edge_in_hse06_ev": 1.37, "below_conduction_edge_in_hse06_ev": 3.25}, {"from_charge": "−1", "to_charge": "−2", "above_valence_edge_in_hse06_ev": 4.92, "below_conduction_edge_in_hse06_ev": -0.3, "notes_on_hse06": ["Here it lies within the conduction band."]}, {"from_charge": "−2", "to_charge": "−1", "above_valence_edge_in_hse06_ev": 3.28, "below_conduction_edge_in_hse06_ev": 1.34}], "u_by_charge_in_hse06_ev": {"−1": 1.1}, "states_in_hse06": [{"charge": "+1", "unpaired_electrons": 1, "carriers": "some trapped elsewhere in the film", "lowest_of_the_charges_tried_at_fermi_levels": "below 0.91 eV", "formation_energy_in_r2scan_ev": -1.39, "correction_included_in_hse06_ev": 0.36, "bonds_of_the_added_Ti": "N at 1.85, N at 1.89, N at 1.89, N at 2.06 Å", "atoms_with_most_spin": [{"atom": "N32", "spin": 0.79, "from_the_added_atom_angstrom": 6.3, "bonds": "Si at 1.71, Si at 1.73 Å"}], "other_minima": [{"uncorrected_energy_over_this_in_hse06_ev": 0.24, "unpaired_electrons": 1}], "unpaired_electrons_tried_in_either_method": [1], "starts": {"HSE06": 3, "r²SCAN": 12}, "largest_force_ev_per_angstrom": 0.023, "relaxed_positions_of_atoms_that_moved_over_0.15_angstrom": {"N7": [5.26, 1.9, 3.35], "N8": [0.42, 0.43, 10.26], "N12": [10.24, 7.36, 6.33], "N32": [3.29, 10.88, 3.32], "O61": [2.02, 1.43, 1.57], "Si70": [4.8, 0.27, 2.87], "Si95": [1.51, 11.2, 0.81]}}, {"charge": "0", "unpaired_electrons": 0, "lowest_of_the_charges_tried_at_fermi_levels": "above 0.91 eV and below 2.99 eV", "formation_energy_in_r2scan_ev": -1.06, "bonds_of_the_added_Ti": "N at 1.85, N at 1.88, N at 1.91, N at 2.08 Å", "unpaired_electrons_tried_in_either_method": [0], "starts": {"HSE06": 1, "r²SCAN": 10}, "largest_force_ev_per_angstrom": 0.04, "relaxed_positions_of_atoms_that_moved_over_0.15_angstrom": {"N8": [0.36, 0.71, 9.85], "N12": [10.23, 7.38, 6.34], "N22": [2.53, 10.28, 10.73], "N26": [0.3, 9.0, 9.25], "N42": [8.41, 2.11, 9.66], "Si77": [1.3, 10.46, 9.37], "Si89": [8.07, 3.02, 0.68], "Si95": [2.0, 11.03, 1.45]}}, {"charge": "−1", "unpaired_electrons": 1, "carriers": "on or beside the defect", "lowest_of_the_charges_tried_at_fermi_levels": "above 2.99 eV and below 4.10 eV", "formation_energy_in_r2scan_ev": 1.51, "correction_included_in_hse06_ev": 0.16, "bonds_of_the_added_Ti": "N at 1.89, N at 1.96, N at 2.14, N at 2.23 Å", "atoms_with_most_spin": [{"atom": "Ti110", "spin": 0.92}], "other_minima": [{"uncorrected_energy_over_this_in_hse06_ev": 0.24, "unpaired_electrons": 1}], "unpaired_electrons_tried_in_either_method": [1], "starts": {"HSE06": 2, "r²SCAN": 10}, "largest_force_ev_per_angstrom": 0.036, "relaxed_positions_of_atoms_that_moved_over_0.15_angstrom": {"N12": [10.2, 7.38, 6.33], "N15": [5.83, 1.09, 9.43], "N17": [5.16, 9.5, 9.68], "N21": [7.06, 1.09, 7.37], "N23": [6.17, 7.57, 8.41], "N26": [0.27, 8.95, 9.24], "N28": [8.39, 10.93, 10.72], "N29": [7.79, 9.88, 8.34], "N33": [9.66, 10.74, 6.85], "O46": [4.75, 2.73, 7.43], "Si82": [7.5, 0.59, 9.18], "Si94": [7.98, 10.85, 6.77], "Si98": [6.78, 8.91, 9.38]}}, {"charge": "−2", "unpaired_electrons": 2, "carriers": "on or beside the defect", "lowest_of_the_charges_tried_at_fermi_levels": "above 4.10 eV", "formation_energy_in_r2scan_ev": 4.97, "correction_included_in_hse06_ev": 0.85, "bonds_of_the_added_Ti": "N at 2.01, N at 2.03, N at 2.14, N at 2.42 Å", "atoms_with_most_spin": [{"atom": "Ti110", "spin": 1.6}], "other_minima": [{"uncorrected_energy_over_this_in_hse06_ev": 0.18, "unpaired_electrons": 2}], "unpaired_electrons_tried_in_either_method": [0, 2], "starts": {"HSE06": 2, "r²SCAN": 17}, "largest_force_ev_per_angstrom": 0.031, "relaxed_positions_of_atoms_that_moved_over_0.15_angstrom": {"N12": [10.28, 7.34, 6.24], "N15": [5.78, 1.1, 9.43], "N17": [5.13, 9.5, 9.71], "N21": [7.03, 1.13, 7.35], "N23": [6.16, 7.58, 8.44], "N26": [0.29, 8.92, 9.25], "N28": [8.35, 10.94, 10.74], "N29": [7.69, 9.96, 8.36], "N32": [3.17, 10.78, 2.99], "N33": [9.63, 10.84, 6.86], "N38": [9.17, 5.97, 4.01], "O46": [4.72, 2.75, 7.42], "O65": [9.96, 8.7, 0.83], "Si82": [7.45, 0.59, 9.16], "Si92": [4.26, 9.97, 0.28], "Si94": [7.96, 10.87, 6.79], "Si95": [1.55, 11.19, 0.91], "Si98": [6.77, 8.94, 9.39]}}]}